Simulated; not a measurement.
{"material": "monolayer GaS on Sn(100)", "family": "contacts to monolayer semiconductors", "design": {"channel": "GaS", "contact": "Sn", "face": null}, "system": "monolayer GaS on Sn(100)", "channel": "GaS", "contact": "Sn", "contact_structure": "white tin", "contact_face": "(100)", "method": "One unstrained sheet on a slab of the contact, relaxed in r²SCAN+rVV10 by our DFT code, with 0.1 eV of Gaussian smearing, from a structure that the learned potential PET-MAD had chosen and relaxed. The free sheet's HSE06 band edges, with spin–orbit shifts from r²SCAN in VASP, are placed by the electrostatic potential at the sheet's innermost atoms. The values are the cells' weighted mean.", "check_against_measurements": {"summary": "Against published spectra of 18 monolayers on clean conductors (such as those of Bruix et al.), hole barriers were 0.20 eV off (root mean square, and 0.64 at worst), and the change from one channel to another 0.13 eV off, while three monolayer transistors' electron barriers (Xing et al. and Liu et al.) were 0.16 to 0.63 eV under the calculated ones. The change from one contact to another is much less sure: in those spectra it was 0.23 eV off, no better than predicting no change (0.20), and in devices, mostly of thicker flakes that were calculated as one sheet, it was 0.34 eV off against 0.42, a gain that rests on one laboratory's series, with only 5 of 14 large calculated changes measured at half their size or more. One more measured contact gave no result, as its relaxation didn't settle. A later comparison, with one spectrum each of MoSSe, WSSe, PtTe₂, phosphorene, arsenene and PbI₂ (such as that of Sakano et al.), was worse: their hole barriers were 0.38 eV off (0.73 for phosphorene), and a change of channel 0.41 eV, against 0.73 for predicting none. Beyond those, only the dichalcogenides of Mo and W, PtSe₂, InSe and GaSe were compared. The other properties, the metallic compounds and most of the other contacts weren't.", "properties": {"electron barrier": {"bar": "missed, with an error of 0.23 eV in a change of contact in spectra, against 0.20 for predicting no change, though it met the bar in devices and, over all the spectra, for a change of channel", "least_change_taken_as_resolved": "0.45 eV"}, "hole barrier": {"bar": "missed, with an error of 0.23 eV in a change of contact in spectra, against 0.20 for predicting no change, though it met the bar in devices and, over all the spectra, for a change of channel", "least_change_taken_as_resolved": "0.45 eV"}}, "failed": {"a barrier's change between two contacts, against spectra": "an error in a change of 0.23 eV, against a bar of 0.40 and 0.20 for predicting no change, though it beat that against devices"}}, "limits": "This is an ideal, clean and static contact to an undoped sheet, unlike a metal that is evaporated straight onto one. The free sheet's edges are moved rigidly, which leaves out the contact's screening of the gap and the mixing of their states. Barriers read from transistors can be far lower. Only pure Fe, Co and Ni have spin, and no charge density wave is looked for, though a contact's free top layer can relax into one. The sheet can shift one thin slab's work function by up to about 0.3 eV.", "definitions": "The electron barrier is the sheet's conduction edge less the Fermi level, and the hole barrier the Fermi level less its valence edge. The spacing is between the two facing planes of atoms. The work of separation parts the two without letting either relax.", "free_sheet": {"structure": "GaSe type", "lattice_A": [3.576, 3.576], "ionisation_energy_eV": 6.808, "electron_affinity_eV": 3.534}, "values": {"electron_barrier_eV": 0.674, "hole_barrier_eV": 2.6, "work_function_of_slab_underside_eV": 4.199, "vacuum_level_change_on_adding_sheet_eV": 0.018, "rigid_work_of_separation_J_per_m2": 0.294, "spacing_between_outer_planes_A": 3.483}, "cells": [{"contact_thickness": "4 planes", "contact_strains": [0.0184, -0.0219], "area_A2": 110.74, "weight": 0.5, "values": {"electron_barrier_eV": 0.642, "hole_barrier_eV": 2.632, "work_function_of_slab_underside_eV": 4.139, "vacuum_level_change_on_adding_sheet_eV": 0.044, "rigid_work_of_separation_J_per_m2": 0.296, "spacing_between_outer_planes_A": 3.486}, "largest_force_eV_per_A": 0.025, "structure_from_learned_potential": {"cell_A": [[0.0, 6.194, 0.0], [-17.88, 0.0, 0.0], [0.0, 0.0, 30.765]], "symbols": ["Ga", "Ga", "S", "S", "Ga", "Ga", "S", "S", "Ga", "Ga", "S", "S", "Ga", "Ga", "S", "S", "Ga", "Ga", "S", "S", "Ga", "Ga", "S", "S", "Ga", "Ga", "S", "S", "Ga", "Ga", "S", "S", "Ga", "Ga", "S", "S", "Ga", "Ga", "S", "S", "Sn", "Sn", "Sn", "Sn", "Sn", "Sn", "Sn", "Sn", "Sn", "Sn", "Sn", "Sn", "Sn", "Sn", "Sn", "Sn", "Sn", "Sn", "Sn", "Sn", "Sn", "Sn", "Sn", "Sn", "Sn", "Sn", "Sn", "Sn", "Sn", "Sn", "Sn", "Sn", "Sn", "Sn", "Sn", "Sn", "Sn", "Sn", "Sn", "Sn", "Sn", "Sn", "Sn", "Sn", "Sn", "Sn", "Sn", "Sn"], "positions_A": [[-30.624, 5.716, 22.676], [-30.626, 5.73, 20.225], [-30.626, 7.783, 23.751], [-30.625, 7.796, 19.134], [-32.41, 8.819, 22.674], [-32.416, 8.829, 20.223], [-32.414, 10.884, 23.75], [-32.411, 10.892, 19.121], [-27.046, 5.72, 22.674], [-27.043, 5.73, 20.222], [-27.044, 7.786, 23.751], [-27.051, 7.794, 19.122], [-28.834, 8.813, 22.679], [-28.835, 8.826, 20.228], [-28.834, 10.881, 23.753], [-28.837, 10.891, 19.134], [-23.47, 5.724, 22.676], [-23.471, 5.73, 20.227], [-23.474, 7.792, 23.752], [-23.466, 7.796, 19.128], [-25.26, 8.822, 22.669], [-25.259, 8.83, 20.213], [-25.259, 10.884, 23.754], [-25.258, 10.896, 19.119], [-19.896, 5.729, 22.682], [-19.903, 5.738, 20.233], [-19.896, 7.798, 23.76], [-19.9, 7.801, 19.131], [-21.685, 8.828, 22.684], [-21.682, 8.836, 20.228], [-21.685, 10.892, 23.765], [-21.684, 10.896, 19.126], [-16.32, 5.725, 22.666], [-16.324, 5.735, 20.213], [-16.32, 7.79, 23.748], [-16.324, 7.805, 19.124], [-18.11, 8.825, 22.679], [-18.112, 8.833, 20.225], [-18.105, 10.89, 23.755], [-18.119, 10.895, 19.125], [-11.934, 3.485, 15.698], [-5.968, 3.496, 15.707], [-0.014, 3.475, 15.705], [-11.918, 0.391, 15.696], [-5.96, 0.394, 15.692], [-0.001, 0.389, 15.699], [-2.989, 3.438, 15.678], [-14.913, 3.476, 15.688], [-8.955, 3.498, 15.716], [-2.984, 0.346, 15.69], [-14.898, 0.39, 15.697], [-8.939, 0.378, 15.675], [-14.9, 1.55, 12.895], [-8.94, 1.55, 12.895], [-2.98, 1.55, 12.895], [-14.9, 4.647, 12.895], [-8.94, 4.647, 12.895], [-2.98, 4.647, 12.895], [-5.96, 2.324, 12.894], [-17.879, 2.324, 12.894], [-11.919, 2.324, 12.894], [-5.96, 5.421, 12.894], [-17.879, 5.421, 12.894], [-11.919, 5.421, 12.894], [-0.0, 0.003, 9.903], [-11.92, 0.003, 9.903], [-5.96, 0.003, 9.903], [-0.0, 3.1, 9.903], [-11.92, 3.1, 9.903], [-5.96, 3.1, 9.903], [-8.94, 0.777, 9.902], [-2.98, 0.777, 9.902], [-14.9, 0.777, 9.902], [-8.94, 3.874, 9.902], [-2.98, 3.874, 9.902], [-14.9, 3.874, 9.902], [-2.98, 4.65, 7.001], [-14.9, 4.65, 7.001], [-8.94, 4.65, 7.001], [-2.98, 1.553, 7.001], [-14.9, 1.553, 7.001], [-8.94, 1.553, 7.001], [-11.92, 5.424, 7.0], [-5.96, 5.424, 7.0], [0.0, 5.424, 7.0], [-11.92, 2.327, 7.0], [-5.96, 2.327, 7.0], [0.0, 2.327, 7.0]]}, "structure_after_dft": {"cell_A": [[0.0, 6.194, 0.0], [-17.88, 0.0, 0.0], [0.0, 0.0, 30.765]], "symbols": ["Ga", "Ga", "S", "S", "Ga", "Ga", "S", "S", "Ga", "Ga", "S", "S", "Ga", "Ga", "S", "S", "Ga", "Ga", "S", "S", "Ga", "Ga", "S", "S", "Ga", "Ga", "S", "S", "Ga", "Ga", "S", "S", "Ga", "Ga", "S", "S", "Ga", "Ga", "S", "S", "Sn", "Sn", "Sn", "Sn", "Sn", "Sn", "Sn", "Sn", "Sn", "Sn", "Sn", "Sn", "Sn", "Sn", "Sn", "Sn", "Sn", "Sn", "Sn", "Sn", "Sn", "Sn", "Sn", "Sn", "Sn", "Sn", "Sn", "Sn", "Sn", "Sn", "Sn", "Sn", "Sn", "Sn", "Sn", "Sn", "Sn", "Sn", "Sn", "Sn", "Sn", "Sn", "Sn", "Sn", "Sn", "Sn", "Sn", "Sn"], "positions_A": [[-30.623, 5.747, 22.654], [-30.62, 5.749, 20.22], [-30.623, 7.812, 23.729], [-30.627, 7.816, 19.145], [-32.415, 8.844, 22.662], [-32.416, 8.845, 20.227], [-32.408, 10.91, 23.733], [-32.412, 10.91, 19.147], [-27.048, 5.747, 22.66], [-27.042, 5.747, 20.226], [-27.05, 7.814, 23.73], [-27.044, 7.812, 19.145], [-28.837, 8.845, 22.653], [-28.835, 8.848, 20.217], [-28.837, 10.908, 23.73], [-28.831, 10.914, 19.141], [-23.473, 5.745, 22.663], [-23.467, 5.744, 20.227], [-23.473, 7.814, 23.73], [-23.465, 7.814, 19.154], [-25.262, 8.846, 22.658], [-25.256, 8.85, 20.223], [-25.262, 10.909, 23.737], [-25.257, 10.912, 19.14], [-19.9, 5.75, 22.667], [-19.904, 5.753, 20.229], [-19.894, 7.813, 23.743], [-19.891, 7.815, 19.141], [-21.679, 8.847, 22.666], [-21.675, 8.848, 20.228], [-21.686, 10.911, 23.743], [-21.683, 10.91, 19.138], [-16.317, 5.75, 22.662], [-16.318, 5.755, 20.226], [-16.318, 7.811, 23.743], [-16.32, 7.815, 19.143], [-18.105, 8.841, 22.665], [-18.107, 8.841, 20.231], [-18.107, 10.91, 23.732], [-18.109, 10.912, 19.162], [-11.92, 3.479, 15.682], [-5.958, 3.478, 15.685], [-0.001, 3.458, 15.687], [-11.919, 0.381, 15.682], [-5.957, 0.374, 15.683], [-0.001, 0.369, 15.689], [-2.978, 3.282, 15.633], [-14.901, 3.286, 15.633], [-8.94, 3.306, 15.638], [-2.981, 0.188, 15.633], [-14.897, 0.205, 15.638], [-8.939, 0.191, 15.633], [-14.9, 1.55, 12.914], [-8.94, 1.55, 12.914], [-2.98, 1.55, 12.914], [-14.9, 4.647, 12.914], [-8.94, 4.647, 12.914], [-2.98, 4.647, 12.914], [-5.96, 2.324, 12.913], [-17.879, 2.324, 12.913], [-11.919, 2.324, 12.913], [-5.96, 5.421, 12.913], [-17.879, 5.421, 12.913], [-11.919, 5.421, 12.913], [-0.0, 0.003, 9.898], [-11.92, 0.003, 9.898], [-5.96, 0.003, 9.898], [-0.0, 3.1, 9.898], [-11.92, 3.1, 9.898], [-5.96, 3.1, 9.898], [-8.94, 0.777, 9.898], [-2.98, 0.777, 9.898], [-14.9, 0.777, 9.898], [-8.94, 3.874, 9.898], [-2.98, 3.874, 9.898], [-14.9, 3.874, 9.898], [-2.98, 4.65, 7.015], [-14.9, 4.65, 7.015], [-8.94, 4.65, 7.015], [-2.98, 1.553, 7.015], [-14.9, 1.553, 7.015], [-8.94, 1.553, 7.015], [-11.92, 5.424, 7.015], [-5.96, 5.424, 7.015], [0.0, 5.424, 7.015], [-11.92, 2.327, 7.015], [-5.96, 2.327, 7.015], [0.0, 2.327, 7.015]]}}, {"contact_thickness": "5 planes", "contact_strains": [0.0184, -0.0219], "area_A2": 110.74, "weight": 0.5, "values": {"electron_barrier_eV": 0.706, "hole_barrier_eV": 2.568, "work_function_of_slab_underside_eV": 4.259, "vacuum_level_change_on_adding_sheet_eV": -0.008, "rigid_work_of_separation_J_per_m2": 0.293, "spacing_between_outer_planes_A": 3.481}, "largest_force_eV_per_A": 0.006, "structure_from_learned_potential": {"cell_A": [[0.0, 6.194, 0.0], [-17.88, 0.0, 0.0], [0.0, 0.0, 33.693]], "symbols": ["Ga", "Ga", "S", "S", "Ga", "Ga", "S", "S", "Ga", "Ga", "S", "S", "Ga", "Ga", "S", "S", "Ga", "Ga", "S", "S", "Ga", "Ga", "S", "S", "Ga", "Ga", "S", "S", "Ga", "Ga", "S", "S", "Ga", "Ga", "S", "S", "Ga", "Ga", "S", "S", "Sn", "Sn", "Sn", "Sn", "Sn", "Sn", "Sn", "Sn", "Sn", "Sn", "Sn", "Sn", "Sn", "Sn", "Sn", "Sn", "Sn", "Sn", "Sn", "Sn", "Sn", "Sn", "Sn", "Sn", "Sn", "Sn", "Sn", "Sn", "Sn", "Sn", "Sn", "Sn", "Sn", "Sn", "Sn", "Sn", "Sn", "Sn", "Sn", "Sn", "Sn", "Sn", "Sn", "Sn", "Sn", "Sn", "Sn", "Sn", "Sn", "Sn", "Sn", "Sn", "Sn", "Sn", "Sn", "Sn", "Sn", "Sn", "Sn", "Sn"], "positions_A": [[-31.815, 6.138, 25.612], [-31.82, 6.14, 23.161], [-31.818, 8.205, 26.688], [-31.817, 8.205, 22.063], [-33.607, 9.236, 25.614], [-33.605, 9.238, 23.163], [-33.606, 11.302, 26.691], [-33.61, 11.302, 22.062], [-28.243, 6.138, 25.609], [-28.244, 6.144, 23.158], [-28.241, 8.204, 26.688], [-28.243, 8.208, 22.061], [-30.029, 9.238, 25.614], [-30.03, 9.238, 23.163], [-30.029, 11.303, 26.693], [-30.033, 11.303, 22.06], [-24.666, 6.141, 25.61], [-24.663, 6.142, 23.159], [-24.664, 8.206, 26.689], [-24.67, 8.206, 22.055], [-26.452, 9.236, 25.613], [-26.454, 9.234, 23.162], [-26.454, 11.303, 26.687], [-26.452, 11.301, 22.065], [-21.09, 6.14, 25.612], [-21.09, 6.138, 23.161], [-21.091, 8.207, 26.688], [-21.091, 8.204, 22.061], [-22.878, 9.236, 25.608], [-22.882, 9.238, 23.156], [-22.878, 11.302, 26.687], [-22.876, 11.304, 22.058], [-17.513, 6.14, 25.616], [-17.516, 6.139, 23.164], [-17.516, 8.207, 26.692], [-17.512, 8.206, 22.064], [-19.302, 9.236, 25.609], [-19.303, 9.241, 23.157], [-19.304, 11.301, 26.69], [-19.302, 11.305, 22.06], [-11.929, 3.474, 18.637], [-5.966, 3.474, 18.639], [-0.008, 3.48, 18.645], [-11.93, 0.39, 18.639], [-5.971, 0.376, 18.638], [-0.006, 0.372, 18.639], [-2.99, 3.511, 18.653], [-14.906, 3.509, 18.644], [-8.947, 3.502, 18.638], [-2.989, 0.398, 18.634], [-14.911, 0.414, 18.644], [-8.948, 0.419, 18.657], [-14.9, 1.55, 15.839], [-8.94, 1.55, 15.839], [-2.98, 1.55, 15.839], [-14.9, 4.647, 15.839], [-8.94, 4.647, 15.839], [-2.98, 4.647, 15.839], [-5.96, 2.324, 15.838], [-17.879, 2.324, 15.838], [-11.919, 2.324, 15.838], [-5.96, 5.421, 15.838], [-17.879, 5.421, 15.838], [-11.919, 5.421, 15.838], [-0.0, 0.003, 12.857], [-11.92, 0.003, 12.857], [-5.96, 0.003, 12.857], [-0.0, 3.1, 12.857], [-11.92, 3.1, 12.857], [-5.96, 3.1, 12.857], [-8.94, 0.777, 12.856], [-2.98, 0.777, 12.856], [-14.9, 0.777, 12.856], [-8.94, 3.874, 12.856], [-2.98, 3.874, 12.856], [-14.9, 3.874, 12.856], [-2.98, 4.65, 9.906], [-14.9, 4.65, 9.906], [-8.94, 4.65, 9.906], [-2.98, 1.553, 9.906], [-14.9, 1.553, 9.906], [-8.94, 1.553, 9.906], [-11.92, 5.424, 9.906], [-5.96, 5.424, 9.906], [0.0, 5.424, 9.906], [-11.92, 2.327, 9.906], [-5.96, 2.327, 9.906], [0.0, 2.327, 9.906], [-5.961, 3.102, 7.001], [-0.001, 3.102, 7.001], [-11.92, 3.102, 7.001], [-5.961, 0.006, 7.001], [-0.001, 0.006, 7.001], [-11.92, 0.006, 7.001], [-14.9, 3.877, 7.0], [-8.94, 3.877, 7.0], [-2.98, 3.877, 7.0], [-14.9, 0.78, 7.0], [-8.94, 0.78, 7.0], [-2.98, 0.78, 7.0]]}, "structure_after_dft": {"cell_A": [[0.0, 6.194, 0.0], [-17.88, 0.0, 0.0], [0.0, 0.0, 33.693]], "symbols": ["Ga", "Ga", "S", "S", "Ga", "Ga", "S", "S", "Ga", "Ga", "S", "S", "Ga", "Ga", "S", "S", "Ga", "Ga", "S", "S", "Ga", "Ga", "S", "S", "Ga", "Ga", "S", "S", "Ga", "Ga", "S", "S", "Ga", "Ga", "S", "S", "Ga", "Ga", "S", "S", "Sn", "Sn", "Sn", "Sn", "Sn", "Sn", "Sn", "Sn", "Sn", "Sn", "Sn", "Sn", "Sn", "Sn", "Sn", "Sn", "Sn", "Sn", "Sn", "Sn", "Sn", "Sn", "Sn", "Sn", "Sn", "Sn", "Sn", "Sn", "Sn", "Sn", "Sn", "Sn", "Sn", "Sn", "Sn", "Sn", "Sn", "Sn", "Sn", "Sn", "Sn", "Sn", "Sn", "Sn", "Sn", "Sn", "Sn", "Sn", "Sn", "Sn", "Sn", "Sn", "Sn", "Sn", "Sn", "Sn", "Sn", "Sn", "Sn", "Sn"], "positions_A": [[-31.798, 6.138, 25.631], [-31.8, 6.14, 23.192], [-31.797, 8.202, 26.707], [-31.796, 8.204, 22.111], [-33.584, 9.234, 25.631], [-33.583, 9.235, 23.194], [-33.586, 11.299, 26.706], [-33.589, 11.3, 22.113], [-28.222, 6.139, 25.63], [-28.223, 6.142, 23.192], [-28.221, 8.201, 26.709], [-28.224, 8.205, 22.108], [-30.008, 9.234, 25.634], [-30.009, 9.233, 23.197], [-30.01, 11.3, 26.706], [-30.011, 11.299, 22.114], [-24.643, 6.138, 25.632], [-24.643, 6.139, 23.194], [-24.646, 8.202, 26.707], [-24.649, 8.203, 22.11], [-26.434, 9.233, 25.632], [-26.436, 9.232, 23.194], [-26.434, 11.299, 26.703], [-26.434, 11.3, 22.117], [-21.07, 6.135, 25.632], [-21.07, 6.133, 23.193], [-21.07, 8.202, 26.702], [-21.072, 8.201, 22.115], [-22.86, 9.235, 25.63], [-22.861, 9.236, 23.192], [-22.857, 11.298, 26.708], [-22.858, 11.3, 22.107], [-17.496, 6.137, 25.634], [-17.498, 6.136, 23.197], [-17.494, 8.203, 26.706], [-17.493, 8.202, 22.115], [-19.281, 9.236, 25.63], [-19.283, 9.238, 23.191], [-19.283, 11.298, 26.709], [-19.282, 11.3, 22.107], [-11.92, 3.372, 18.621], [-5.957, 3.384, 18.617], [-0.001, 3.385, 18.618], [-11.919, 0.288, 18.618], [-5.962, 0.285, 18.618], [0.002, 0.277, 18.62], [-2.981, 3.683, 18.651], [-14.896, 3.675, 18.641], [-8.942, 3.674, 18.637], [-2.979, 0.574, 18.635], [-14.903, 0.58, 18.643], [-8.938, 0.588, 18.65], [-14.9, 1.55, 15.79], [-8.94, 1.55, 15.79], [-2.98, 1.55, 15.79], [-14.9, 4.647, 15.79], [-8.94, 4.647, 15.79], [-2.98, 4.647, 15.79], [-5.96, 2.324, 15.789], [-17.879, 2.324, 15.789], [-11.919, 2.324, 15.789], [-5.96, 5.421, 15.789], [-17.879, 5.421, 15.789], [-11.919, 5.421, 15.789], [-0.0, 0.003, 12.845], [-11.92, 0.003, 12.845], [-5.96, 0.003, 12.845], [-0.0, 3.1, 12.845], [-11.92, 3.1, 12.845], [-5.96, 3.1, 12.845], [-8.94, 0.777, 12.844], [-2.98, 0.777, 12.844], [-14.9, 0.777, 12.844], [-8.94, 3.874, 12.844], [-2.98, 3.874, 12.844], [-14.9, 3.874, 12.844], [-2.98, 4.65, 9.906], [-14.9, 4.65, 9.906], [-8.94, 4.65, 9.906], [-2.98, 1.553, 9.906], [-14.9, 1.553, 9.906], [-8.94, 1.553, 9.906], [-11.92, 5.424, 9.906], [-5.96, 5.424, 9.906], [0.0, 5.424, 9.906], [-11.92, 2.327, 9.906], [-5.96, 2.327, 9.906], [0.0, 2.327, 9.906], [-5.961, 3.102, 6.994], [-0.001, 3.102, 6.994], [-11.92, 3.102, 6.994], [-5.961, 0.006, 6.994], [-0.001, 0.006, 6.994], [-11.92, 0.006, 6.994], [-14.9, 3.877, 6.993], [-8.94, 3.877, 6.993], [-2.98, 3.877, 6.993], [-14.9, 0.78, 6.993], [-8.94, 0.78, 6.993], [-2.98, 0.78, 6.993]]}}], "run_times": ["starting structure from the learned potential PET-MAD, 2 runs (88 to 100 atoms): 64 to 69 s each on 16 vCPUs (AMD EPYC).", "r²SCAN+rVV10 relaxation in our DFT code (88 atoms): 567 s on 16 vCPUs (AMD EPYC).", "r²SCAN+rVV10 single point in our DFT code, 2 runs (88 to 100 atoms): 98 to 123 s each on 60 vCPUs (AMD EPYC).", "r²SCAN+rVV10 single points on the whole and its two parts in our DFT code (88 atoms): 469 s on 16 vCPUs (AMD EPYC).", "r²SCAN+rVV10 relaxation in our DFT code (100 atoms): 629 s on 60 vCPUs (AMD EPYC).", "r²SCAN+rVV10 single points on the whole and its two parts in our DFT code (100 atoms): 196 s on 60 vCPUs (AMD EPYC)."]}